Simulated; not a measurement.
{"formula": "PtS2", "space_group": "R-3m", "property": "point defect", "of": {"defect": "As on S's site"}, "method": {"name": "HSE06 supercell at one k-point, with the atoms held where r²SCAN+rVV10 left them after a search in PBEsol, and corrected for its size", "program": "VASP 6.6.1, with our DFT code for the band gap and the permittivities, and pydefect 0.10.1 for the correction"}, "notes": ["Charges from +1 to −1 were calculated, in a supercell of 48 atoms whose images lie 9.8 Å apart. There, at one mean-value k-point, away from Γ, VASP relaxed eight defect structures with PBEsol, and then, with r²SCAN+rVV10, the best at each charge that the defect held. A relaxation stops, often at its first step in the second functional, once it is predicted to gain under 4 meV more in the first or 8 meV in the second, and that gain is counted. One that runs out of steps may have up to 50 meV left. The size correction (after Kumagai and Oba) uses a static permittivity of 6.2 to 15.1 by axis.", "Only the nearest neighbours are listed, so longer bonds may be left out.", "The remaining notes are on the crystal's structure and ground state.", "The gap in r²SCAN+rVV10 is typically 20 to 30% too narrow, by our tests."], "values": {"host_band_gap_eV": 1.76, "stable_charges": [1, 0, -1], "transition_levels": [{"charges": "+1/0", "above_valence_band_eV": 0.19, "below_conduction_band_eV": 1.57}, {"charges": "0/-1", "above_valence_band_eV": 0.72, "below_conduction_band_eV": 1.04}]}, "structure": {"cell": {"a": 3.529, "c": 16.569}, "sites": [["Pt", "3a", 0, 0, 0], ["S", "6c", 0, 0, 0.2583]], "relaxed_in": "r²SCAN+rVV10", "starting_structure": "a calculated one from the Open Quantum Materials Database"}, "ground_state": {"method": "r²SCAN+rVV10", "program": "our DFT code", "energy_above_hull_meV_per_atom": 9, "magnetic_order": "none"}, "notes_on_the_results": {"notes": ["VASP then ran HSE06 on three of the defect's structures and on the perfect cell, with the atoms held. Those are the states that were stable in r²SCAN or might become so, and the hybrid hasn't tested any other charge. The valence-band top is the perfect cell's highest level, moved by r²SCAN's step from its k-point to the true top, and the gap of 1.8 eV is HSE06's by our DFT code. These values leave out spin–orbit coupling, which widens the ground state's gap by 0.02 eV.", "As the Fermi level rises through the gap, the defect's charge goes from +1 to 0, then −1. (+1/0) lies 0.19 eV above the valence-band top and 1.57 eV below the conduction-band bottom. (0/−1) lies 0.72 eV above the valence-band top and 1.04 eV below the conduction-band bottom.", "Counting from the valence-band top, the study from r²SCAN+rVV10's energies, in the same gap, has (+1/0) at 0.38 eV; (0/−1) at 0.86 eV.", "At a charge of −1, it has 3 Pt at 2.49 Å, where S had 3 Pt at 2.39 Å. At a charge of 0, with one unpaired electron and 36% of the atoms' spin on one As and one S, it has 3 Pt at 2.47 Å, where S had 3 Pt at 2.39 Å. At a charge of +1, it has 3 Pt at 2.45 Å, where S had 3 Pt at 2.39 Å.", "The remaining notes are on the crystal's structure and ground state.", "The crystal lies 9 meV per atom above another structure of this formula, a measured one (COD 1541044) in space group P-3m1."], "on_the_method": {"known_error": "Only two deep acceptors' levels were checked, which were 0.06 and 0.13 eV deeper than measured."}}, "run_times": {"this_property": ["Our DFT code, r²SCAN single point, 2 runs (3 atoms): 4 s (196 k-points) and 9 s (784 k-points) on 4 vCPUs.", "Our DFT code, r²SCAN single point with band energies, 2 runs (3 atoms, 196 k-points): 4 s (bands at 31 k-points) and 5 s (bands at 100 k-points) on 4 vCPUs (Intel Xeon).", "Our DFT code, HSE06 single point with band energies, 2 runs (3 atoms, 256 k-points): 11 s (bands at 1 k-point) and 16 s (bands at 4 k-points) on 16 vCPUs.", "Our DFT code, r²SCAN single point with band energies (3 atoms, 320 k-points, bands at 4 k-points): 4 s on 4 vCPUs (AMD EPYC).", "Our DFT code, r²SCAN DFPT Γ-point phonons, permittivity and Born charges with their ground state (3 atoms, 392 k-points, further k-points of its own for the field's response): 26 s on 4 vCPUs (Intel Xeon).", "pydefect, finite-size charge corrections, 10 runs: 2 to 3 s each on 4 vCPUs (AMD EPYC), summing to 27 s.", "Its runs, timed or not, include those on the perfect crystal, and the semilocal search for the defect's structures."]}}